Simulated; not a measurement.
{"formula": "Sr2MgMoO6", "space_group": "I4/m", "property": "point defect", "of": {"defect": "Mo on Mg's site"}, "method": {"name": "r²SCAN supercell at one k-point, searched from several starting structures in PBEsol, corrected for its size, and set against HSE06's band edges", "program": "VASP 6.6.1, with our DFT code for the band edges and the permittivity, and pydefect 0.10.1 for the correction", "known_error": "This sort of defect wasn't checked systematically, but donors' levels deeper than 0.1 eV were 0.4 eV from measured ones on average, and anion vacancies' 0.6 eV; formation energies were 0.5 eV off for Schottky and Frenkel pairs, nearly all in halides, and a like calculation of neutral oxygen vacancies was 0.8 eV off."}, "notes": ["Charges from +4 to −2 were calculated, in a supercell of 60 atoms whose images lie 9.6 Å apart. There, at one mean-value k-point, away from Γ, VASP relaxed 24 defect structures with PBEsol, and then, with r²SCAN, the best at each charge that the defect held. A relaxation stops, often at its first step in the second functional, once it is predicted to gain under 4 meV more in the first or 8 meV in the second, and that gain is counted. One that runs out of steps may have up to 50 meV left. The size correction (after Kumagai and Oba) uses a static permittivity of 21 to 25 by axis.", "Where Mo has a partly filled d or f shell, its levels are less sure, since r²SCAN misplaces such a shell.", "Each charge's spin was chosen at a k-point that splits degenerate levels, and in PBEsol unless another came close there, so a higher one may be the true one. Only the nearest neighbours are listed, so longer bonds may be left out. In such a compound of Mo, HSE06's gap may be too wide as well as too narrow, and the levels' depths err with it. The edges' error also passes into the formation energies of charged states, and of those with a shallow or localised carrier.", "The remaining notes are on the crystal's structure and ground state.", "A measured crystal that otherwise matches it is reported with a distortion to a lower symmetry, which the calculated one lacks.", "The gap in r²SCAN is typically 20 to 30% too narrow, by our tests."], "caution": "Some of these results are doubtful; see the notes after them.", "values": {"host_band_gap_eV": 3.54, "stable_charges": [4, 3, 1, 0], "further_charges_may_be_stable": true, "transition_levels": [{"charges": "+4/+3", "above_valence_band_eV": 2.97, "below_conduction_band_eV": 0.57, "kind": "electron localised at the defect"}, {"charges": "+3/+1", "above_valence_band_eV": 3.26, "below_conduction_band_eV": 0.28}, {"charges": "+1/0", "above_valence_band_eV": null, "below_conduction_band_eV": null}], "formation_energy_with_fermi_level_at_valence_band_top_eV": {"+4": -12.66, "+3": -9.69, "+2": -6.27, "+1": -3.17, "0": null}, "formation_energy_with_fermi_level_in_mid_gap_eV": -5.58, "growth_for_these_energies": {"favours_the_defect": "most", "chemical_potentials_from_elements_at_0_K_eV": {"Mo": 0.0, "Mg": -2.62}, "in_equilibrium_with": ["solid SrMoO₃ from the Materials Project"]}, "opposite_growth": {"chemical_potentials_from_elements_at_0_K_eV": {"Mo": -7.83, "Mg": -4.85}, "in_equilibrium_with": ["O₂ gas at 1000 K and 1 bar", "solid MgO from the Materials Project", "solid SrO from the Materials Project"], "adds_to_formation_energy_eV": 5.61}, "unpaired_electrons": {"+4": 0, "+3": 1, "+1": 3}, "capture_of_a_carrier": {"charge_before": 3, "captures": "hole", "zero_phonon_line_eV": 2.97, "relaxation_energy_eV": 1.12, "mean_phonon_energy_meV": 73, "huang_rhys_factor": 15.3, "classical_barrier_to_nonradiative_capture_eV": 0.76, "emission_peak_if_radiative_eV": 1.85, "emission_width_at_300_K_eV": 0.72}}, "structure": {"cell": {"a": 5.559, "c": 7.96}, "sites": [["Sr", "4d", 0, 0.5, 0.25], ["Mg", "2a", 0, 0, 0], ["Mo", "2b", 0, 0, 0.5], ["O", "4e", 0, 0, 0.259], ["O", "8h", 0.2239, 0.2946, 0]], "relaxed_in": "r²SCAN", "starting_structure": "a calculated one from the Materials Project"}, "ground_state": {"method": "r²SCAN", "program": "our DFT code", "energy_above_hull_meV_per_atom": 0, "magnetic_order": "none"}, "notes_on_the_results": {"notes": ["Aligned by the mean electrostatic potential, HSE06's valence-band top lies 0.73 eV below r²SCAN's, and its conduction-band bottom 0.24 eV above r²SCAN's, whose gap is 2.57 eV with the supercell's settings. Unless it is said below, a deep level stays put while those edges move, so its depth changes by that edge's shift.", "At the level (+4/+3) the electron is localised on a single Mo (one with 6 O neighbours). Its energy is taken from the orbital that it fills, in the distorted cell with that orbital empty, since r²SCAN would spread it out, and moves with the conduction-band bottom from r²SCAN to HSE06. The level (+3/+1) takes more than one electron at once (negative U), and there the charge +2 lies 0.15 eV higher. The level (+1/0) isn't given: a further electron may well be held like the one before it, but this method can't show how deeply. It isn't known whether the defect can turn negative.", "At a charge of +4, it has 6 O at 1.91 Å, where Mg had 6 O at 2.06 Å. At a charge of +1, with three unpaired electrons and 56% of the atoms' spin on one Mo, it has 6 O at 2.00 Å, where Mg had 6 O at 2.06 Å. At a charge of +3 the defect has the localised electron. 59% of its orbital is on one Mo. The Mo's 6 bonds to O, of 1.91 Å, change by between −0.03 and +0.07 Å.", "At a charge of +3 the defect can capture a hole from the valence-band top, which frees 2.97 eV. The atoms then move, by 1.9 amu^½ Å in mass-weighted distance, and give 1.12 eV to phonons, so the emission peaks at 1.85 eV. Of that relaxation, 0.69 eV is the correction for the cell's size, mostly for the ions' polarisation beyond it. The motion and its forces are only those within the cell. By the forces that set off that motion, the phonons' mean energy is 73 meV, and so the Huang–Rhys factor is 15. That makes the band 0.68 eV wide at half its height in the cold, and 0.72 eV at 300 K. The two states' parabolas cross 0.76 eV up, which is the classical barrier to capture without light. Any error in HSE06's gap passes into these energies. Stiff modes rule the phonons' mean energy, so the Huang–Rhys factor is a lower bound. This isn't the light of a transition within Mo's own d or f shells, which wasn't calculated. The hole is taken from its band's edge, though by this method it first traps itself in this crystal, by 0.55 eV, which would lower the zero-phonon line by as much. In our tests in GaN, this method's emission peaks were 0.15 to 0.9 eV too low.", "These further numbers aren't settled. States at a charge of 0 and −2 aren't counted, since this method can't put a further, loosely held electron on the same footing as the trapped first one. If they are counted, then by r²SCAN's own states, at +4, +3, +2, +1, 0, −1 and −2, without the trapped one, (+1/−2) lies 0.14 eV below the conduction-band bottom, and (+1/0) lies 0.11 eV inside the conduction band. A carrier in a wide orbital is counted from its band edge there, and moves with it from r²SCAN to HSE06. The energy of so spread an electron depends on the cell. At its one k-point, the perfect crystal's lowest empty level lies 0.24 eV above the conduction-band bottom.", "By this method an electron also traps itself in the perfect crystal, by 0.33 eV, so no more than the rest of its depth binds it to the defect.", "These numbers aren't settled, and are only for information. With the Fermi level at the valence-band top, the formation energy came out at 0.35 eV or less at a charge of 0. A bound isn't a run's energy, but that of the next charge with a weakly bound carrier added.", "O₂ is taken as no richer than at 1000 K and 1 bar, and all else is at 0 K. With the Fermi level less than 3.23 eV above the valence-band top its energy is below zero, so it would form until it had pushed the Fermi level back."]}, "run_times": {"this_property": ["Our DFT code, r²SCAN single point (10 atoms, 4×4×4 k-mesh): 7 s on 4 vCPUs (AMD EPYC).", "Our DFT code, HSE06 single point with band energies (10 atoms, 4×4×4 k-mesh, bands at 3 k-points): 27 s on 16 vCPUs (AMD EPYC).", "Our DFT code, r²SCAN single point with band energies (10 atoms, 6×6×6 k-mesh, bands at 4 k-points): 8 s on 4 vCPUs (AMD EPYC).", "Our DFT code, r²SCAN DFPT Γ-point phonons, permittivity and Born charges with their ground state (10 atoms, 5×5×5 k-mesh, further k-points of its own for the field's response): 13 s on 16 vCPUs (AMD EPYC).", "pydefect, finite-size charge corrections, 33 runs: 1 to 4 s each on 4 vCPUs, summing to 75 s.", "Its runs, timed or not, include those on the perfect crystal, and any on an element, but not those behind its hull of competing phases."]}}